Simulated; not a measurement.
{"title": "A matched pair for the selective deposition of HfO₂: HfCpCl₃, with SiMe₂(NMe₂)₂ as the inhibitor, on W(110) and on Si₃N₄", "precursor": "HfCpCl₃ [trichloro(cyclopentadienyl)hafnium]", "inhibitor": "SiMe₂(NMe₂)₂ [bis(dimethylamino)dimethylsilane]", "co-reactant": "H₂O [water]", "series": ["Selective deposition: each precursor, after SiMe₂(NMe₂)₂ [bis(dimethylamino)dimethylsilane], on two surfaces. The first is bare W(110), and the second is amorphous Si₃N₄ with 4.3 NH₂ and 4.3 NH per nm²", "Selective deposition: HfCpCl₃ [trichloro(cyclopentadienyl)hafnium], after each inhibitor, on two surfaces. The first is bare W(110), and the second is amorphous Si₃N₄ with 4.3 NH₂ and 4.3 NH per nm²"], "method": "Plane-wave PAW DFT, on periodic slabs. Learned potentials quenched any glass and proposed the poses and paths, and r²SCAN+rVV10 refined the lowest, so it gives the structures, bond lengths and charges. The other functionals' energies are single points on those structures, with hybrids only where the slab has a gap. A lower pose or path may exist, and only a few sorts of first reaction were searched. On a layer those were up to three sorts at what is left of the surface, and one attack on the inhibitor.", "known_errors": "Such calculations failed our test of whether they predict a measured selectivity. A kinetic rule, which we fixed beforehand, turned their energies into a call of growth on one surface, on the other, or with no selectivity. It was right for 22 of 50 published cases (44%), where always saying “no selectivity” is right for 25. Of the 25 selective cases it got 6 and had 3 backwards, and it called 9 of the other 25 selective. Where all the functionals agreed it was right for 19 of 38. On 24 further cases it got 11, as does that same guess. This tests the slabs, the energies and that rule together, and says nothing of any one energy's accuracy. The simpler comparisons of rates that are given here weren't tested themselves, and neither they nor the methods' agreement should be read as a forecast of whether or where a film grows. Each surface is one small, ideal patch, which is taken to stay as it is. A rate is that of the most reactive site that was found, however scarce, so a face with few such sites can seem as reactive as one with many. Steps, grain boundaries, dirt, later reactions, the precursor's decomposition in the gas and the growth of nuclei are left out, so a ratio of first steps' rates isn't a film's selectivity. This method's transition states missed our check against measurements: r²SCAN+rVV10 put 18 of 19, mostly of small molecules on silicon and metals, lower against the gas than experiments do, and was off by 0.38 eV on average (76% of their mean size, or 3.7 decades in a rate at 250 °C), and rev-vdW-DF2 by 0.30 eV (59%). A second check judged r²SCAN+rVV10's mean errors by pass marks that we fixed beforehand. Its measurements are mostly of small molecules, and its desorptions mostly of weakly bound ones, near 200 K. The 55 free-energy barriers to desorption from metals were 22% off, mostly too high, which passes, but is no better than guessing one value for all (rev-vdW-DF2 was 30% off, mostly too low, and misses). Without Au and Ag r²SCAN+rVV10's error is 32%, which would miss. The 31 on bare oxides and graphite were 18% off, which passes (rev-vdW-DF2 was 29% off, and misses). The 20 prefactors of desorption were 1.5 decades off, mostly too high, which only just passes, but is no better than guessing one value for all. The 16 free-energy barriers to a first reaction on metals were 26% off, mostly too low, which misses (rev-vdW-DF2 was 26% off, mostly too low, and misses). The 14 free-energy barriers to a layer's decomposition on metals were 51% off, mostly too high, which misses, and is no better than guessing one value for all (rev-vdW-DF2 was 50% off, and misses). The worst was four times too high, in a perfect layer that left its fragments no free site, and 3 more layers gave no value. The 10 chances that a precursor reacts at a collision were 4.2 decades off, too high in 8, which misses, and is no better than guessing one value for all (rev-vdW-DF2 was 4.0 decades off, too high in 8, and misses). About half of those references are our estimates from the dose that saturates a face, whereas the calculation is for its best site. The 12 chances that H₂ or CH₄ reacts at a collision with a metal were 1.6 decades off, too high in 12, which passes (rev-vdW-DF2 was 1.0 decades off, too high in 10, and passes). The 43 full layers' densities were 27% off, which misses. On metals the outcome was right for 42 of 43 molecules that react on heating, and 18 of 27 that leave whole, which misses. Another 5 of its slowest cases hadn't ended. No rate was checked for a precursor of Mo, Ru or Hf, on a native oxide, or for any precursor on a layer. The Si₃N₄ slab isn't in its lowest form. The values here count from the slab as it was prepared, unless they say otherwise.", "definitions": "Energies are electronic ones, in eV, with no zero-point term. A binding energy, a top and a reaction energy count from the surface and the molecule apart, and are negative where they lie lower. A reaction's top is its highest saddle, or what stands in for one, and its products may lie higher still. Its barrier is that top above the whole molecule's bound state, as it's given. No barrier was searched between that state and the gas or a path's start, so the desorption barrier is taken as the binding's size. A reaction's values are those of the site where its path was followed, and its product may lie lower at another. A table of the fastest reaction's rates takes each method's own fastest at each temperature. But on a layer each reaction's way in from the gas was followed too, and gives the top where it's the harder step. A layer's loss counts from the intact layer, with any co-reactant apart. It's that of one of the better-held molecules, so a weaker one may go sooner, and the last ones later. A method that has no value for it is given r²SCAN+rVV10's in the fates. Those and the uptakes are a freshly dosed layer's, before any co-reactant. A star marks what is bound to the surface, and ·H a molecule or ligand that has taken up a hydrogen.", "rates": {"about": "Rates are by transition-state theory, from each named method's energies on r²SCAN+rVV10's structures, with a value for each temperature. The spread is the range of the methods' logarithms. rev-vdW-DF2 and optB88-vdW are close kin, so their agreement shows little. Gases are ideal, with their translation, rigid rotation, symmetry number and spin. Calculated vibrations are r²SCAN+rVV10's harmonic ones, of the whole molecule and of the surface's light atoms that it engages. A small imaginary one counts as real, and any under 50 cm⁻¹ is raised to that. Estimated vibrations come from a rule of ours, which turns a gas's rigid motions into soft vibrations and is fitted to calculated ones, so their prefactors are only typical ones. On 919 calculated states, most of them outside that fit, it misses the free energy's thermal part by 12% on average (about 13-fold in a rate at 280 °C), and by far more with bulky ligands, so it's shifted to match a like calculated state where there is one. For a bulky precursor that is bonded or reacting on an insulator's layer, that shift instead comes from fits of ours to how tightly its structure is held, made on about 4,000 calculated states. With each face left out in turn, they miss those states' thermal part by 5% on average (about threefold in a rate at 250 °C). They're less sure in the most crowded states, and at a top that is no saddle. On a conductor's layer the same fits are used, and are less sure, since they were made on insulators. They're corrected there by half of their mean miss on the clean face, for that precursor or else for others. Every site is taken to cover 0.2 nm², to match the calculated one, to ignore its neighbours and to trap each molecule that strikes it while it's empty. Desorption follows from that by detailed balance. “At once” marks a constant over kT/h, about 10¹³ s⁻¹, where this theory fails and no spread is given. A reaction's rate is how fast an unreacted site is converted for good, if that were its only reaction. A product can fall back until its by-product leaves, or until a further step uses it up, which is assumed to take a second. Only the time that a site spends unreacted is counted, so a rate can exceed that step's. A reaction with no barrier, whose product lies below the bound molecule, is taken straight from the gas, with no wait as that molecule, so its rate is an upper limit. A layer's group that leaves as a molecule counts as lost only once it's in the gas. An H atom that splits off an arriving molecule on a metal is assumed not to return. The rate includes the wait for a molecule, so it can't exceed the collisions, and methods that all reach that limit may still differ on the barrier. Tunnelling, other conformers and a weakly bound molecule's free gliding are left out, so the spread isn't the whole error. These are single steps on an ideal face, and not rates of growth.", "celsius": [150, 250, 350], "pressures_Pa": {"precursor": 10, "inhibitor": 100, "co-reactant": 100}}, "surfaces": {"W(110)": {"is": "bare W(110)", "work_function_eV": {"r²SCAN+rVV10": 4.99}}, "Si₃N₄": {"is": "amorphous Si₃N₄ with 4.3 NH₂ and 4.3 NH per nm²", "note": "This is one patch of 1.2 nm² of one glass, whose sites differ from each other and from other patches'. Its top has tetrahedra that share an edge, which may be unusually reactive.", "slab's_band_edges_from_the_vacuum_eV": {"r²SCAN+rVV10": {"highest_filled": -4.53, "lowest_empty": -0.76}, "HSE06-D3(BJ)": {"highest_filled": -5.15, "lowest_empty": -0.75}}}}, "precursor_on_the_clean_surfaces": {"W(110)": {"cell": "1.13 nm², 64 atoms before the gas, 3×3 k-points and 510 eV", "doubts": ["Some of these results are doubtful; see the notes after them."], "whole_molecule": {"held_by": "4 bonds between its Hf and the face's W and 5 bonds between its Cl and the face's W", "shortest_distances_Å": {"its Hf to the face's W": 2.88, "its Cl to the face's W": 2.55}, "its_most_stretched_bond": "Hf–Cl, by 20%", "bader_charge_of_the_bound_molecule_e": -0.69, "binding_energy_eV": {"r²SCAN+rVV10": -3.29, "rev-vdW-DF2": -2.86, "optB88-vdW": -2.74, "spread": "0.55 eV (17%)"}, "vibrations": "calculated", "desorption": {"log10_prefactor_per_second_at_250_C": 18.3, "log10_rate_constant_per_second": {"r²SCAN+rVV10": [-19.9, -12.6, -7.7], "rev-vdW-DF2": [-14.8, -8.5, -4.2], "optB88-vdW": [-13.3, -7.2, -3.1], "spread": [6.6, 5.4, 4.6]}}}, "fastest_reaction_by_r²SCAN+rVV10_at_250_C": {"equation": "HfCpCl₃ → Hf(C₅H₅)Cl₂* + Cl*", "doubts": ["Some of these results are doubtful; see the notes after them."], "sort": "scission of its Hf–Cl bond", "bader_charge_of_the_gas's_atoms_at_its_end_e": -0.71, "reaction_energy_eV": {"r²SCAN+rVV10": -3.4, "rev-vdW-DF2": -2.95, "optB88-vdW": -2.82, "spread": "0.58 eV (17%)"}, "vibrations": "calculated", "notes_on_the_results": {"doubts": ["No barrier was found on the path to its product, so its rate is an upper limit."]}}, "log10_rate_of_the_fastest_reaction_per_site_per_second": {"r²SCAN+rVV10": [4.1, 4.1, 4.1], "rev-vdW-DF2": [4.1, 4.1, 4.1], "optB88-vdW": [4.1, 4.1, 4.1], "spread": [0.0, 0.0, 0.0]}, "other_reactions": [{"equation": "HfCpCl₃ → C₅H₄Cl₃Hf* + H*, by C–H scission", "doubts": ["Some of these results are doubtful; see the notes after them."], "r²SCAN+rVV10": {"top_eV": -2.9, "reaction_energy_eV": -4.07}, "notes_on_the_results": {"doubts": ["Another proposed path, which might be lower, came to nothing in DFT."]}}], "notes_on_the_results": {"doubts": ["The bound molecule has a bond far longer than in the gas (Hf–Cl, by 20%), so it's only loosely called whole."]}}, "Si₃N₄": {"cell": "1.16 nm², 105 atoms before the gas, 1×1 k-points and 510 eV", "whole_molecule": {"held_by": "2 bonds between its Hf and the face's N and 4 hydrogen bonds between its Cl and the face's H", "shortest_distances_Å": {"its Hf to the face's N": 2.36, "its Cl to the face's H": 2.18}, "its_most_stretched_bond": "Hf–Cl, by 10%", "bader_charge_of_the_bound_molecule_e": -0.14, "binding_energy_eV": {"r²SCAN+rVV10": -1.48, "rev-vdW-DF2": -1.28, "optB88-vdW": -1.49, "HSE06-D3(BJ)": -1.71, "ωB97M-V": -1.64, "spread": "0.43 eV (29%)"}, "vibrations": "calculated", "desorption": {"log10_prefactor_per_second_at_250_C": 19.7, "log10_rate_constant_per_second": {"r²SCAN+rVV10": [3.7, 6.7, 8.8], "rev-vdW-DF2": [6.0, 8.6, 10.4], "optB88-vdW": [3.6, 6.7, 8.8], "HSE06-D3(BJ)": [1.0, 4.6, 7.0], "ωB97M-V": [1.7, 5.2, 7.5], "spread": [5.0, 4.0, 3.4]}}}, "fastest_reaction_by_r²SCAN+rVV10_at_250_C": {"equation": "N–H* + HfCpCl₃ → N–Hf(C₅H₅)Cl₂* + HCl", "sort": "exchange of its Cl with the face's N–H", "lengths_at_its_top_Å": {"N–H, parting": 1.41, "Hf–Cl, parting": 4.54, "Hf–N, forming": 2.16}, "barrier_eV": {"r²SCAN+rVV10": 0.83, "rev-vdW-DF2": 0.78, "optB88-vdW": 0.83, "HSE06-D3(BJ)": 0.83, "ωB97M-V": 0.93, "spread": "0.15 eV (18%)"}, "top_eV": {"r²SCAN+rVV10": -0.65, "rev-vdW-DF2": -0.5, "optB88-vdW": -0.66, "HSE06-D3(BJ)": -0.87, "ωB97M-V": -0.72, "spread": "0.37 eV (57%)"}, "reaction_energy_with_the_by_product_in_the_gas_eV": {"r²SCAN+rVV10": -0.22, "rev-vdW-DF2": -0.13, "optB88-vdW": -0.29, "HSE06-D3(BJ)": -0.48, "ωB97M-V": -0.42, "spread": "0.35 eV (159%)"}, "desorption_barrier_of_the_by_product_eV": {"r²SCAN+rVV10": 0.69, "rev-vdW-DF2": 0.6, "optB88-vdW": 0.63, "HSE06-D3(BJ)": 0.7, "ωB97M-V": 0.63, "spread": "0.10 eV (14%)"}, "vibrations": "calculated", "log10_prefactor_per_second_at_250_C": 12.1, "notes_on_the_results": {"doubts": ["At its path's end the HCl has given its proton to another atom, so its desorption energy includes its forming again."]}}, "log10_rate_of_the_fastest_reaction_per_site_per_second": {"r²SCAN+rVV10": [2.8, 2.4, 1.5], "rev-vdW-DF2": [2.1, 1.1, 0.3], "optB88-vdW": [3.2, 2.6, 1.6], "HSE06-D3(BJ)": [3.1, 4.0, 3.3], "ωB97M-V": [2.4, 3.1, 2.1], "spread": [1.1, 2.9, 3.0]}, "other_reactions": [{"equation": "N–H* + HfCpCl₃ → N–HfCl₃* + CpH", "r²SCAN+rVV10": {"top_eV": 0.29, "reaction_energy_with_the_by_product_in_the_gas_eV": -0.25, "the_same_with_the_product_settled_to_a_lower_form_which_the_rates_do_not_use_eV": -0.7}}]}}, "inhibitor_on_the_clean_surfaces": {"W(110)": {"cell": "1.13 nm², 64 atoms before the gas, 3×3 k-points and 510 eV", "whole_molecule": {"held_by": "2 bonds between its N and the face's W", "shortest_distances_Å": {"its N to the face's W": 2.38}, "its_most_stretched_bond": "Si–N, by 5%", "bader_charge_of_the_bound_molecule_e": -0.11, "binding_energy_eV": {"r²SCAN+rVV10": -1.95, "rev-vdW-DF2": -1.6, "optB88-vdW": -1.61, "spread": "0.35 eV (18%)"}, "vibrations": "calculated", "desorption": {"log10_prefactor_per_second_at_250_C": 20.9, "log10_rate_constant_per_second": {"r²SCAN+rVV10": [-1.4, 2.9, 5.7], "rev-vdW-DF2": [2.7, 6.2, 8.5], "optB88-vdW": [2.5, 6.1, 8.4], "spread": [4.1, 3.3, 2.8]}}}, "fastest_reaction_by_r²SCAN+rVV10_at_250_C": {"equation": "SiMe₂(NMe₂)₂ → C₆H₁₇N₂Si* + H*, by C–H scission", "sort": "scission of one of its C–H bonds", "lengths_at_its_top_Å": {"C–H, parting": 1.41}, "bader_charge_of_the_gas's_atoms_at_its_end_e": -0.96, "barrier_eV": {"r²SCAN+rVV10": 0.21, "rev-vdW-DF2": 0.23, "optB88-vdW": 0.34, "spread": "0.13 eV (62%)"}, "top_eV": {"r²SCAN+rVV10": -1.74, "rev-vdW-DF2": -1.37, "optB88-vdW": -1.27, "spread": "0.47 eV (27%)"}, "vibrations": "calculated and estimated", "log10_prefactor_per_second_at_250_C": 12.4}, "log10_rate_of_the_fastest_reaction_per_site_per_second": {"r²SCAN+rVV10": [5.3, 5.3, 5.2], "rev-vdW-DF2": [5.3, 5.3, 5.2], "optB88-vdW": [5.3, 5.3, 5.2], "spread": [0.0, 0.0, 0.0]}, "other_reactions": [{"equation": "SiMe₂(NMe₂)₂ → SiMe₂(NMe₂)* + NMe₂*", "doubts": ["Some of these results are doubtful; see the notes after them."], "r²SCAN+rVV10": {"top_eV": -1.76}, "notes_on_the_results": {"doubts": ["On its path the molecule comes near its periodic image, so the values include that contact.", "Its reaction energy is that of a lower form of the product, to which no way was calculated."]}}]}, "Si₃N₄": {"cell": "1.16 nm², 105 atoms before the gas, 1×1 k-points and 510 eV", "whole_molecule": {"held_by": "1 hydrogen bond between its N and the face's H", "shortest_distances_Å": {"its N to the face's H": 2.31}, "bader_charge_of_the_bound_molecule_e": 0.0, "binding_energy_eV": {"r²SCAN+rVV10": -0.75, "rev-vdW-DF2": -0.66, "optB88-vdW": -0.92, "HSE06-D3(BJ)": -0.81, "ωB97M-V": -0.87, "spread": "0.26 eV (35%)"}, "vibrations": "calculated", "desorption": {"log10_prefactor_per_second_at_250_C": 18.2, "log10_rate_constant_per_second": {"r²SCAN+rVV10": [10.6, 12.0, 13.0], "rev-vdW-DF2": [11.7, 12.9, "at once"], "optB88-vdW": [8.6, 10.4, 11.7], "HSE06-D3(BJ)": [9.9, 11.5, 12.5], "ωB97M-V": [9.2, 11.0, 12.1], "spread": [3.1, 2.5, null]}}}, "fastest_reaction_by_r²SCAN+rVV10_at_250_C": {"equation": "N–H* + SiMe₂(NMe₂)₂ → N–SiMe₂(NMe₂)* + HNMe₂", "sort": "exchange of its NMe₂ with the face's N–H", "lengths_at_its_top_Å": {"N–H, parting": 1.69, "H–N, forming": 1.07, "Si–N, forming": 2.45}, "barrier_eV": {"r²SCAN+rVV10": 1.43, "rev-vdW-DF2": 1.38, "optB88-vdW": 1.43, "HSE06-D3(BJ)": 1.43, "ωB97M-V": 1.49, "spread": "0.11 eV (8%)"}, "top_eV": {"r²SCAN+rVV10": 0.68, "rev-vdW-DF2": 0.72, "optB88-vdW": 0.5, "HSE06-D3(BJ)": 0.61, "ωB97M-V": 0.62, "spread": "0.22 eV (32%)"}, "reaction_energy_with_the_by_product_in_the_gas_eV": {"r²SCAN+rVV10": -0.47, "rev-vdW-DF2": -0.41, "optB88-vdW": -0.56, "HSE06-D3(BJ)": -0.62, "ωB97M-V": -0.55, "spread": "0.21 eV (45%)"}, "desorption_barrier_of_the_by_product_eV": {"r²SCAN+rVV10": 0.43, "rev-vdW-DF2": 0.41, "optB88-vdW": 0.52, "HSE06-D3(BJ)": 0.48, "ωB97M-V": 0.45, "spread": "0.11 eV (26%)"}, "vibrations": "calculated", "log10_prefactor_per_second_at_250_C": 11.3}, "log10_rate_of_the_fastest_reaction_per_site_per_second": {"r²SCAN+rVV10": [-10.9, -9.2, -8.0], "rev-vdW-DF2": [-11.4, -9.6, -8.3], "optB88-vdW": [-8.8, -7.5, -6.6], "HSE06-D3(BJ)": [-10.1, -8.6, -7.5], "ωB97M-V": [-10.3, -8.7, -7.6], "spread": [2.6, 2.1, 1.7]}}}, "inhibitor_layers": {"W(110)": {"form": "a layer of SiC₄H₁₂N and C₂H₆N from SiMe₂(NMe₂)₂, held by Si–W and N–W bonds (SiMe₂(NMe₂)₂ → SiC₄H₁₂N* + C₂H₆N*)", "molecules_in_the_cell": 2, "molecules_per_nm2": 1.3, "height_Å": 4.6, "bonds_to_the_face_of_its_largest_fragment": {"Si–W": {"for_each_molecule": 2.0, "mean_Å": 2.73}, "N–W": {"for_each_molecule": 1.0, "mean_Å": 2.28}}, "share_of_the_face_hidden_from_above": 0.83, "widest_opening_from_above_Å": 2.0, "widest_opening_with_one_missing_Å": 6.2, "energy_of_adding_the_first_eV": {"r²SCAN+rVV10": -3.34, "rev-vdW-DF2": -3.0, "optB88-vdW": -2.93, "spread": "0.41 eV (12%)"}, "loss_by_heat": {"equation": "C₄H₁₂NSi* → CH₃* + C₃H₉NSi*", "doubts": ["Only the scission of one of each molecule's Si–C bonds was searched. Its other bonds may part far sooner.", "Some of these results are doubtful; see the notes after them."], "top_eV": {"r²SCAN+rVV10": 0.74, "rev-vdW-DF2": 0.73, "optB88-vdW": 0.76, "spread": "0.03 eV (4%)"}, "reaction_energy_eV": {"r²SCAN+rVV10": 0.48, "rev-vdW-DF2": 0.46, "optB88-vdW": 0.49, "spread": "0.03 eV (6%)"}, "vibrations": "calculated and estimated", "log10_rate_of_crossing_its_top_per_molecule_per_second": {"r²SCAN+rVV10": [4.2, 5.9, 7.0], "rev-vdW-DF2": [4.4, 6.0, 7.1], "optB88-vdW": [4.0, 5.7, 6.9], "spread": [0.4, 0.3, 0.2]}, "notes_on_the_results": {"doubts": ["By r²SCAN+rVV10 at 250 °C its product mostly falls back, so its rate of crossing is an upper limit on its decomposing by this path.", "In C₄H₁₂NSi* → CH₃* + C₃H₉NSi* nothing was followed to the gas. Its products lie where the path ended, which may be far above their lowest places. So the molecule may decompose nearly as fast as it crosses that top."]}}, "loss_by_H₂O": {"equation": "C₄H₁₂NSi* + H₂O → C₄H₁₃NOSi + H*", "doubts": ["Some of these results are doubtful; see the notes after them."], "top_eV": {"r²SCAN+rVV10": -0.08, "rev-vdW-DF2": 0.04, "optB88-vdW": 0.07, "spread": "0.15 eV"}, "reaction_energy_with_the_by_product_in_the_gas_eV": {"r²SCAN+rVV10": 0.48, "rev-vdW-DF2": 0.45, "optB88-vdW": 0.45, "spread": "0.03 eV (6%)"}, "vibrations": "calculated", "log10_rate_per_molecule_per_second": {"r²SCAN+rVV10": [-5.7, -0.9, 2.3], "rev-vdW-DF2": [-2.1, 1.9, 2.4], "optB88-vdW": [-2.4, 1.7, 2.1], "spread": [3.6, 2.8, 0.3]}, "notes_on_the_results": {"doubts": ["Its path passes through a minimum at -1.71 eV in r²SCAN+rVV10, and its rate includes the wait there, with another state's vibrations standing in for that minimum's.", "The layer is crowded, in that its weakest molecule gains 0.4 eV less than a lone one in r²SCAN+rVV10. Any one molecule's loss can relieve that, so a fast loss may only thin the layer."]}}}, "Si₃N₄": {"no_layer": "No layer was built, since by r²SCAN+rVV10 the whole molecule leaves within a second even at 100 °C, and no reaction that was found would leave a lasting product within an hour at 1 kPa and up to 400 °C."}}, "precursor_on_a_full_layer": {"W(110)": {"note": "These take the layer as given, though r²SCAN+rVV10 doesn't show it to stay at 150 or 250 or 350 °C.", "cell": "1.48 nm², with 138 atoms in the slab and its layer, 2×2 k-points and a cutoff of 510 eV", "whole_molecule": {"held_by": "no bond or hydrogen bond, going by distances", "shortest_distances_Å": {"its Cl to an inhibitor's H": 2.87}, "height_of_its_Hf_above_the_undisturbed_layer's_highest_heavy_atom_Å": 3.0, "bader_charge_of_the_bound_molecule_e": 0.0, "binding_energy_eV": {"r²SCAN+rVV10": -0.57, "rev-vdW-DF2": -0.48, "optB88-vdW": -0.67, "spread": "0.19 eV (33%)"}, "vibrations": "estimated", "desorption": {"log10_rate_constant_per_second": {"r²SCAN+rVV10": [12.3, "at once", "at once"], "rev-vdW-DF2": ["at once", "at once", "at once"], "optB88-vdW": [11.1, 12.4, "at once"]}}}, "fastest_reaction_by_r²SCAN+rVV10_at_250_C": {"equation": "HfCpCl₃ → C₅H₄Cl₃Hf* + H*, by C–H scission", "doubts": ["Some of these results are doubtful; see the notes after them."], "sort": "scission of one of its C–H bonds", "lengths_at_its_top_Å": {"C–H, parting": 1.38}, "barrier_eV": {"r²SCAN+rVV10": 1.37, "rev-vdW-DF2": 1.48, "optB88-vdW": 1.53, "spread": "0.16 eV (12%)"}, "top_eV": {"r²SCAN+rVV10": 0.8, "rev-vdW-DF2": 1.0, "optB88-vdW": 0.86, "spread": "0.20 eV (25%)"}, "reaction_energy_eV": {"r²SCAN+rVV10": -0.11, "rev-vdW-DF2": 0.24, "optB88-vdW": 0.09, "spread": "0.35 eV (318%)"}, "vibrations": "estimated", "log10_prefactor_per_second_at_250_C": 11.6, "notes_on_the_results": {"doubts": ["By r²SCAN+rVV10 at 250 °C its H could return within a second, so its rate holds only if that H is carried off.", "The search moved inhibitors by up to 2.4 Å across the face, and the energies include that. No barrier to those moves was calculated, so the layer may block more than this shows."]}}, "log10_rate_of_the_fastest_reaction_per_site_per_second": {"r²SCAN+rVV10": [-11.1, -9.5, -8.3], "rev-vdW-DF2": [-13.5, -11.4, -9.9], "optB88-vdW": [-11.8, -10.0, -8.7], "spread": [2.4, 1.9, 1.6]}, "other_reactions": [{"equation": "HfCpCl₃ → Hf(C₅H₅)Cl₂* + Cl*", "r²SCAN+rVV10": {"top_eV": 0.65, "reaction_energy_eV": 0.48}, "notes_on_the_results": {"doubts": ["At 250 °C its product mostly falls back."]}}]}}, "precursor_on_a_layer_with_one_molecule_missing": {"W(110)": {"note": "These take the layer as given, though r²SCAN+rVV10 doesn't show it to stay at 150 or 250 or 350 °C.", "cell": "1.48 nm², with 111 atoms in the slab and its layer, 2×2 k-points and a cutoff of 510 eV", "doubts": ["Some of these results are doubtful; see the notes after them."], "not_searched": ["No further reaction was searched, since in the learned potential the precursor reacts freely with the face itself."], "whole_molecule": {"held_by": "bonding of its Hf to the face's W and bonding of its Cl to the face's W", "shortest_distances_Å": {"its Cl to the face's W": 2.53, "its Hf to the face's W": 2.86}, "height_of_its_Hf_above_the_undisturbed_layer's_highest_heavy_atom_Å": -1.1, "bader_charge_of_the_bound_molecule_e": -0.75, "binding_energy_eV": {"r²SCAN+rVV10": -2.34, "rev-vdW-DF2": -2.0, "optB88-vdW": -1.96, "spread": "0.38 eV (16%)"}, "vibrations": "estimated", "desorption": {"log10_prefactor_per_second_at_250_C": 18.7, "log10_rate_constant_per_second": {"r²SCAN+rVV10": [-8.0, -2.9, 0.6], "rev-vdW-DF2": [-3.9, 0.5, 3.4], "optB88-vdW": [-3.4, 0.8, 3.7], "spread": [4.6, 3.7, 3.1]}}}, "fastest_reaction_by_r²SCAN+rVV10_at_250_C": {"equation": "HfCpCl₃ → its products* (Hf–Cl parted)", "doubts": ["Some of these results are doubtful; see the notes after them."], "sort": "the reaction of a pose as DFT relaxed it", "reaction_energy_eV": {"r²SCAN+rVV10": -2.89, "rev-vdW-DF2": -2.51, "optB88-vdW": -2.47, "spread": "0.42 eV (15%)"}, "vibrations": "estimated", "notes_on_the_results": {"doubts": ["No barrier was found on the path to its product, so its rate is an upper limit.", "That nothing hinders its way from the gas is the learned potential's finding alone."]}}, "log10_rate_of_the_fastest_reaction_per_site_per_second": {"r²SCAN+rVV10": [4.1, 4.1, 4.1], "rev-vdW-DF2": [4.1, 4.1, 4.0], "optB88-vdW": [4.1, 4.1, 3.9], "spread": [0.0, 0.0, 0.2]}, "other_reactions": [{"equation": "HfCpCl₃ → Hf(C₅H₅)Cl₂* + Cl*", "doubts": ["Some of these results are doubtful; see the notes after them."], "r²SCAN+rVV10": {"reaction_energy_eV": -2.84}, "notes_on_the_results": {"doubts": ["No barrier was found.", "That nothing hinders its way from the gas is the learned potential's finding alone."]}}], "notes_on_the_results": {"doubts": ["The search moved inhibitors by up to 1.7 Å across the face, and the energies include that. No barrier to those moves was calculated, so the layer may block more than this shows."]}}}, "comparison": {"about": "These are calculated steps on ideal slabs, and no forecast of whether or where a film grows, even where the methods agree. A rule that we built on such steps called 22 of 50 published cases of selective deposition rightly (44%), where always saying “no selectivity” gets 25. What follows comes from the same states as the rates above. The precursor's uptake is how often an empty site gains it for at least a second. Where the bound molecule stays that long, every collision is assumed to count, less any that a calculated saddle before that state turns back. Otherwise it's the collisions times the chance of its likeliest reaction that leaves its central atom there. It has a range where a product can fall back or carry that atom off, or where the whole molecule, if it ignored its neighbours, would fill most sites but leaves within a second, as the further step that uses that state up takes a second or no time. Where r²SCAN+rVV10 has a by-product leave within that second, its calculated exit is the further step, and gives no range. By our own criterion the inhibitor stays where a lone molecule takes the layer's form within 100 s at 100 Pa, and then can't return to the gas within a second. A form that loses an H to a metal, or an acidic one to a bare metallic nitride's N or a metal's adsorbed O (whose hop to the metal is assumed), stays instead unless it's over 0.2 eV uphill in free energy, with that H adsorbed or gone as H₂ at 0.1 Pa, and always where we lack the H's energy. The layer is then taken to be complete, unless heat removes one of its molecules, or takes one over the top of a scission on a metal (other than a β hydrogen's), within a second, which may only thin it, and the precursor then has no rate. Nor has it where a form that wouldn't last crosses such a top, or loses one of two fragments other than H, sooner than it returns to the gas. Otherwise, where no form stays the surface is taken to be clean, though a few molecules may still break there, and where only another form does, whose layer wasn't calculated, the precursor has no rate. A layer is full by our own cut-off on what a further molecule gains, and a missing molecule's site is as it was before the inhibitor came. Further bonds, cross-links and reactions of a molecule's leftover ligands are left out, and only a few sorts of loss were searched. A form that has given off a by-product is assumed not to return, though on a hydroxylated oxide it might, by taking a neighbouring OH's proton.", "the_inhibitor's_fate": {"W(110)": {"note": "These leave out a possible way of decomposing, which wasn't searched.", "r²SCAN+rVV10": ["thins or decomposes", "thins or decomposes", "thins or decomposes"], "rev-vdW-DF2": ["thins or decomposes", "thins or decomposes", "thins or decomposes"], "optB88-vdW": ["thins or decomposes", "thins or decomposes", "thins or decomposes"]}, "Si₃N₄": {"r²SCAN+rVV10": ["reacts too slowly to stay", "reacts too slowly to stay", "reacts too slowly to stay"], "rev-vdW-DF2": ["reacts too slowly to stay", "reacts too slowly to stay", "reacts too slowly to stay"], "optB88-vdW": ["reacts too slowly to stay", "reacts too slowly to stay", "reacts too slowly to stay"], "HSE06-D3(BJ)": ["reacts too slowly to stay", "reacts too slowly to stay", "reacts too slowly to stay"], "ωB97M-V": ["reacts too slowly to stay", "reacts too slowly to stay", "reacts too slowly to stay"]}}, "log10_of_the_precursor's_uptake_on_W(110)_over_that_on_Si₃N₄": {"without the inhibitor": {"r²SCAN+rVV10": [0.8, 1.7, 2.5], "rev-vdW-DF2": [2.1, 3.0, 3.7], "optB88-vdW": [0.4, 1.5, 2.4], "spread": [1.7, 1.5, 1.3]}}, "at_250_C": {"the inhibitor": "By r²SCAN+rVV10, on W(110) the inhibitor thins or decomposes, and on Si₃N₄ it reacts too slowly to stay. On W(110) heat breaks up a better-held molecule of the layer in very roughly 10^-6 s (C₄H₁₂NSi* → CH₃* + C₃H₉NSi*, +0.5 eV), though its fragments may rejoin. What that leaves can differ from the calculated gap. On W(110) H₂O removes a better-held molecule of the layer in about 10^1 s (C₄H₁₂NSi* + H₂O → C₄H₁₃NOSi + H*, +0.5 eV), which may only thin it, as it's crowded. What that leaves can differ from the calculated gap.", "without the inhibitor": "By r²SCAN+rVV10, on W(110) the precursor binds by 3.3 eV and stays, and is assumed to be taken up at every collision, which is an upper limit, as any barrier on its way in is left out. On W(110) its bound state already has a bond far longer than in the gas, and so is partly reacted. On Si₃N₄ the precursor is taken up by reacting (N–H* + HfCpCl₃ → N–Hf(C₅H₅)Cl₂* + HCl), at about 10^2 s⁻¹. Its calculated uptake is at least tenfold faster on W(110) by all 3 methods. It's over 1 s⁻¹ on both by all 3 methods."}}, "run_times": {"about": "Measured hours of all the calculations that this pair draws on, most of which other records share. A card is a GPU.", "programs": ["dft", "dft", "PET-MAD-S 1.6.0", "simple-dftd3 1.7"], "r²SCAN+rVV10": {"core_hours": 1261.55}, "rev-vdW-DF2": {"core_hours": 179.33}, "optB88-vdW": {"core_hours": 160.26}, "HSE06-D3(BJ)": {"core_hours": 7.29, "card_hours": 0.03}, "ωB97M-V": {"core_hours": 43.71, "card_hours": 0.05}, "searches, and other runs": {"core_hours": 444.07, "card_hours": 0.17}}}